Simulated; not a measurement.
{"formula": "Ac2Mn2As2O3", "space_group": "I4/mmm", "property": "magnetic ordering temperature, exchange couplings and magnons", "method": {"name": "r²SCAN linear response, with a classical Monte Carlo", "program": "The DFT code and UppASD 6.0.2"}, "notes": ["These values belong to the calculated collinear order, which may well not be the real one, and another order would have others.", "The spins are turned slightly, with all the electrons free to relax, and the energy is mapped on E = −Σ J e·e over pairs of unit vectors, so a positive J favours parallel spins.", "The model leaves out anisotropy, which can hold a collinear order against a small gain.", "The Curie–Weiss temperature is much rougher than an ordering temperature, and can have the wrong sign where couplings compete.", "A coupling's neighbours are the number of such pairs that an atom of its first site has, on average.", "An element's sites are numbered as they come in the structure.", "The values leave out spin–orbit coupling.", "The remaining notes are on the crystal's structure and ground state.", "Without a U, r²SCAN can turn an insulating oxide or halide with moments into a metal.", "r²SCAN can give a metal moments that are too large, or that the real one lacks, and can choose the wrong order."], "caution": "Some of these results are doubtful; see the notes after them.", "structure": {"cell": {"a": 4.193, "c": 18.778}, "sites": [["Mn", "4c", 0, 0.5, 0], ["Ac", "4e", 0, 0, 0.1809], ["As", "4e", 0, 0, 0.4128], ["O", "2a", 0, 0, 0], ["O", "4d", 0, 0.5, 0.25]], "relaxed_in": "r²SCAN", "starting_structure": "a calculated one from the Alexandria database"}, "values": {"curie_temperature_K": null, "mean_field_temperature_K": null, "curie_weiss_temperature_K": 30, "model_keeps_the_order": false, "magnon_bandwidth_meV": null, "mean_spins_with_what_they_induce_μB": {"Mn": 4.0}, "chief_couplings": [{"pair": "Mn–Mn", "distance_Å": 2.97, "neighbours": 4, "J_meV": -12.6}, {"pair": "Mn–Mn", "distance_Å": 4.19, "neighbours": 2, "J_meV": 44.9}, {"pair": "Mn–Mn", "distance_Å": 4.19, "neighbours": 2, "J_meV": -11.6}, {"pair": "Mn–Mn", "distance_Å": 5.93, "neighbours": 4, "J_meV": -1.4}, {"pair": "Mn–Mn", "distance_Å": 6.63, "neighbours": 8, "J_meV": -0.44}, {"pair": "Mn–Mn", "distance_Å": 8.39, "neighbours": 2, "J_meV": -4.1}, {"pair": "Mn–Mn", "distance_Å": 8.39, "neighbours": 2, "J_meV": 3.0}, {"pair": "Mn–Mn", "distance_Å": 9.38, "neighbours": 4, "J_meV": 0.37}, {"pair": "Mn–Mn", "distance_Å": 9.38, "neighbours": 4, "J_meV": -0.24}, {"pair": "Mn–Mn", "distance_Å": 9.38, "neighbours": 2, "J_meV": 0.02}]}, "ground_state": {"method": "r²SCAN", "program": "dft", "energy_above_hull_meV_per_atom": 116, "magnetic_order": "ferromagnetic", "kind_of_order_is_decided_in_this_method": false}, "notes_on_the_results": {"notes": ["An oxide or a halide without a gap is often a false metal, whose couplings can be far from the real crystal's.", "In this calculation it is a metal. The moments on As (0.10 μB) and O1 (0.20 μB) count as induced, and not as spins. Induced moments are by Hirshfeld's partitioning.", "All of one atom's couplings add up to: Mn +7.82 meV. The model fades them out between 12 and 24 Å, and each sum is of the faded ones, though the chief couplings are given whole. Couplings that aren't listed change these sums markedly.", "Cooled in UppASD, the model ends in a spiral or canted state, 55 meV per spin below this order. That gain is 93.3% of the cooled state's energy. In that state the Mn–Mn pairs at 2.97 Å that are parallel in this order have a mean cosine of 0.00, and the Mn–Mn pairs at 4.19 Å that are parallel in this order have a mean cosine of 0.00.", "In a classical Monte Carlo (UppASD) the cooled state orders at 167 K, against 452 K in mean field. Since that state isn't the collinear order that was calculated, neither of its temperatures is given as a value. Couplings from small turns may not hold so far from the calculated order, so they suggest only that turning some spins would lower it. In one direction its order has next to no stiffness, since its layers or chains are hardly coupled or since couplings cancel, and a lone layer or chain of such spins never quite orders. So the Monte Carlo's figure is only an estimate: the temperature at which the order spreads across the finite sample that was simulated, or across one of its layers. Whether and where the real crystal orders would depend on its anisotropy and on quantum fluctuations, which are left out.", "The response is on a k-mesh of 576 points, with a smearing of 0.1 eV.", "A metal's distant couplings converge slowly. In our test on 142 metals of up to 16 atoms, by the force theorem, a k-mesh 1.5 times as fine, with the couplings faded out by 36 Å, changed the mean-field temperature by a median 1%. It changed those stiffnesses and magnon speeds that we would give as values by a median 3%, and one in ten by over 14%, and it reversed the order's stability against small turns in 9 of the metals.", "The remaining notes are on the crystal's structure and ground state.", "The magnetic order is undecided, since the lowest states are too close to rank with confidence."]}, "run_times": {"this_property": ["r²SCAN single point (9 atoms, 100 k-points, spin-polarised, light settings): 27 s on 4 vCPUs (Intel Xeon).", "r²SCAN single point with exchange couplings (9 atoms, 576 k-points, spin-polarised): 10 min on 8 vCPUs (Intel Xeon).", "UppASD, classical Heisenberg Monte Carlo temperature scan with the model's ground state (2 spins and 728 couplings per cell, supercells of some thousands of spins): 10 min on 2 vCPUs (Intel Xeon).", "Together these used 1.7 vCPU-hours."]}}